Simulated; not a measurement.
{"formula": "Zn2Sn3O8", "space_group": "P6_3mc", "property": "band gap under pressure", "method": {"name": "r²SCAN, from cells of slightly less and more volume with the shape and atoms relaxed, at 0 K", "program": "dft", "known_error": "In our tests of r²SCAN on nine mostly stiff crystals without moments, the gap's dE/d ln V was on average 1.0 eV from the measured one and its dE/dP 7 meV per GPa, though a soft crystal's error per GPa can be many times that."}, "notes": ["The slopes leave out spin–orbit coupling, which can change them.", "The remaining notes are on the crystal's structure and ground state.", "The gap of an oxide of Zn, Cd, In or tetravalent Sn in r²SCAN is often half the real one."], "caution": "The crystal's structure or ground state is in some doubt; see the notes after the results.", "structure": {"cell": {"a": 6.249, "c": 9.31}, "sites": [["Zn", "2b", "1/3", "2/3", 0], ["Zn", "2b", "1/3", "2/3", 0.3648], ["Sn", "6c", 0.1641, 0.8359, 0.6609], ["O", "2a", 0, 0, 0.0473], ["O", "2b", "1/3", "2/3", 0.7789], ["O", "6c", 0.1661, 0.8339, 0.267], ["O", "6c", 0.484, 0.516, 0.5357]], "relaxed_in": "r²SCAN", "starting_structure": "a calculated one from the Materials Project"}, "values": {"gap_slope_with_pressure_meV_per_GPa": 31.2, "gap_slope_with_log_volume_eV": -4.06, "least_direct_gap_slope_with_log_volume_eV": -4.02, "hydrostatic_bulk_modulus_GPa": 130}, "ground_state": {"method": "r²SCAN", "program": "dft", "energy_above_hull_meV_per_atom": 84, "band_gap_eV": 2.09, "band_gap_with_spin_orbit_eV": 2.09, "magnetic_order": "none"}, "notes_on_the_results": {"notes": ["With 2% less and more volume (steps of 0.02 in ln V), and the shape and atoms relaxed, the pressure changes by +2.72 and −2.49 GPa, which is a bulk modulus of 130 GPa. Each 1% of volume changes a by 0.17% and c by 0.66%.", "The r²SCAN gap changes by +81 meV when squeezed and by −82 meV when stretched, so dE/d ln V is −4.06 eV and dE/dP is 31.2 meV per GPa.", "The least direct gap changes by +80 meV when squeezed and by −81 meV when stretched, so its dE/d ln V is −4.02 eV and its dE/dP is 30.9 meV per GPa.", "The remaining notes are on the crystal's structure and ground state.", "Learned potentials relaxed some other structures of this formula and put them higher, and DFT didn't calculate them, so one may still be lower."]}, "run_times": {"this_property": ["r²SCAN relaxation in a fixed cell, 5 runs (26 atoms, 144 k-points): from 17 s (3 steps) to 27 s (5 steps) on 16 vCPUs (AMD EPYC), summing to 1.9 min.", "r²SCAN single point with band energies, 3 runs (26 atoms, 48 k-points): from 9 s (bands at 30 k-points) to 11 s (bands at 34 k-points) on 16 vCPUs (AMD EPYC), summing to 30 s.", "Together these used 38 vCPU-minutes."]}}